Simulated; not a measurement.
{"formula": "Cu3SbSe4", "space_group": "P-43m", "property": "phonon spectrum", "method": {"name": "harmonic phonons by finite displacements in r²SCAN", "program": "The DFT code for the forces and phonopy 4.13 for the interpolation, with our own scripts for the force constants and sums", "known_error": "In our tests on crystals that r²SCAN makes metals without moments, the entropy at 298 K was typically 2% from the measured one and at worst 13% too low (13 crystals), the highest optical frequency at Γ, without any longitudinal shift, typically 4% and at worst 14% (14), and the zone's boundary wasn't tested."}, "notes": ["The force constants are from frozen waves at 4 distinct wavevectors, on a superlattice that is at least 11 Å across.", "The electrons are smeared by 0.15 eV, which weakens any anomaly that comes from the Fermi surface.", "The sums over the modes are given whether or not the crystal survives to each temperature, and leave out anharmonicity, thermal expansion and the electrons' part.", "The k-points can move a metal's low modes far: in our tests a denser mesh raised one by half in one metal, and made a large imaginary one real in another.", "An instability that the Fermi surface causes between the calculated wavevectors could be missed, as could a weak one to a uniform strain.", "The Debye temperature is that of a Debye spectrum with the same mean frequency, and can lie far from the usual one, which rests on the sound waves.", "The dispersion's lines are in the reciprocal axes of the conventional cell, and run from Γ up to the wave that doubles the primitive cell. A point with * is interpolated, which is least sure for the lowest branches, and can make a real mode imaginary.", "The values leave out spin–orbit coupling.", "The remaining notes are on the crystal's structure and ground state.", "r²SCAN puts Cu's and Ag's filled d levels too high, so such a compound's gap is typically 0.6 to 1.1 eV too narrow, and can close."], "structure": {"cell": {"a": 5.658}, "sites": [["Cu", "3c", 0, 0.5, 0.5], ["Sb", "1a", 0, 0, 0], ["Se", "4e", 0.2671, 0.2671, 0.2671]], "relaxed_in": "r²SCAN", "starting_structure": "a guess, made by putting other elements into a known structure and scaling its cell"}, "values": {"has_imaginary_modes": false, "highest_frequency_cm-1": 212, "optical_frequencies_at_gamma_cm-1": [58, 58, 58, 61, 61, 61, 147, 147, 147, 175, 181, 181, 181, 186, 186, 194, 194, 194, 197, 197, 197], "frequencies_at_zone_boundary_cm-1": {"R": [44, 44, 44, 48, 48, 48, 48, 48, 119, 119, 119, 155, 183, 185, 185, 185, 185, 185, 185, 185, 185, 196, 196, 196], "X": [48, 48, 56, 56, 76, 76, 76, 78, 99, 110, 143, 143, 146, 172, 184, 184, 186, 186, 190, 190, 194, 194, 200, 212], "M": [50, 53, 54, 54, 70, 70, 76, 83, 120, 122, 122, 138, 144, 179, 179, 184, 184, 187, 187, 187, 200, 200, 200, 205]}, "dispersion_cm-1": {"(ζ, 0, 0)": {"ζ = 0": [0, 0, 0, 58, 58, 58, 61, 61, 61, 147, 147, 147, 175, 181, 181, 181, 186, 186, 194, 194, 194, 197, 197, 197], "ζ = 1/8*": [16, 16, 29, 59, 59, 61, 63, 63, 64, 145, 147, 147, 170, 181, 182, 182, 183, 185, 194, 194, 196, 196, 196, 201], "ζ = 1/4*": [30, 30, 56, 60, 60, 68, 68, 68, 69, 137, 145, 145, 160, 178, 182, 183, 183, 185, 193, 193, 194, 194, 198, 206], "ζ = 3/8*": [42, 42, 58, 58, 74, 74, 74, 74, 82, 124, 144, 144, 150, 174, 183, 185, 185, 185, 191, 191, 194, 194, 199, 210], "ζ = 1/2": [48, 48, 56, 56, 76, 76, 76, 78, 99, 110, 143, 143, 146, 172, 184, 184, 186, 186, 190, 190, 194, 194, 200, 212]}, "(ζ, ζ, 0)": {"ζ = 0": [0, 0, 0, 58, 58, 58, 61, 61, 61, 147, 147, 147, 175, 181, 181, 181, 186, 186, 194, 194, 194, 197, 197, 197], "ζ = 1/8*": [19, 23, 41, 59, 62, 63, 63, 63, 67, 143, 145, 146, 166, 181, 182, 182, 183, 184, 194, 194, 195, 196, 198, 201], "ζ = 1/4*": [34, 45, 61, 64, 65, 65, 70, 77, 81, 132, 139, 144, 152, 179, 181, 181, 184, 187, 192, 193, 193, 199, 199, 205], "ζ = 3/8*": [44, 58, 59, 60, 62, 68, 76, 82, 104, 124, 130, 140, 146, 179, 179, 182, 184, 188, 189, 190, 196, 200, 200, 206], "ζ = 1/2": [50, 53, 54, 54, 70, 70, 76, 83, 120, 122, 122, 138, 144, 179, 179, 184, 184, 187, 187, 187, 200, 200, 200, 205]}, "(ζ, ζ, ζ)": {"ζ = 0": [0, 0, 0, 58, 58, 58, 61, 61, 61, 147, 147, 147, 175, 181, 181, 181, 186, 186, 194, 194, 194, 197, 197, 197], "ζ = 1/8*": [24, 24, 51, 60, 60, 62, 66, 66, 69, 142, 142, 146, 163, 181, 181, 182, 182, 184, 193, 194, 194, 198, 198, 201], "ζ = 1/4*": [38, 38, 59, 61, 61, 70, 70, 77, 95, 131, 131, 143, 153, 180, 180, 183, 183, 189, 190, 192, 192, 199, 199, 204], "ζ = 3/8*": [42, 42, 53, 55, 55, 59, 59, 59, 116, 122, 122, 149, 165, 182, 182, 185, 185, 186, 188, 188, 190, 198, 198, 202], "ζ = 1/2": [44, 44, 44, 48, 48, 48, 48, 48, 119, 119, 119, 155, 183, 185, 185, 185, 185, 185, 185, 185, 185, 196, 196, 196]}}, "density_of_states": {"bin_width_cm-1": 20, "percent_of_modes": [0, 2, 13, 18, 2, 3, 6, 9, 4, 36, 6]}, "mean_frequency_cm-1": 134, "mean_frequency_by_element_cm-1": {"Cu": 124, "Sb": 126, "Se": 144}, "debye_temperature_of_the_mean_frequency_K": 257, "widest_gap_cm-1": 0, "zero_point_energy_meV_per_atom": 25.0, "vibrational_free_energy_meV_per_atom": {"50 K": 24, "100 K": 18, "200 K": -6, "298 K": -42, "600 K": -195, "1000 K": -458}, "vibrational_entropy_J_per_K_mol_atoms": {"50 K": 6.0, "100 K": 15.7, "200 K": 30.1, "298 K": 39.5, "600 K": 56.6, "1000 K": 69.2}, "isochoric_heat_capacity_J_per_K_mol_atoms": {"50 K": 9.8, "100 K": 18.0, "200 K": 22.8, "298 K": 23.9, "600 K": 24.7, "1000 K": 24.9}, "isochoric_specific_heat_at_298_K_J_per_g_K": 0.305, "mean_on_site_force_constant_N_per_m": {"Cu": 69, "Sb": 144, "Se": 112}, "rms_displacement_along_one_axis_at_298_K_Å": {"Cu": 0.131, "Sb": 0.103, "Se": 0.109}, "rms_displacement_along_one_axis_at_0_K_Å": {"Cu": 0.053, "Sb": 0.039, "Se": 0.045}}, "measured": ["Measured on Cu3SbSe4 (I-42m): Debye temperature 238 K (polycrystal, 96.6% dense, from elastic constants, from sound velocities measured at room temperature).", "Measured on Cu3SbSe4 (I-42m): heat capacity 201 J/(mol K) (298 K).", "Measured on Cu3SbSe4 (I-42m): standard entropy 358 J/(mol K) (298 K, EMF)."], "ground_state": {"method": "r²SCAN", "program": "dft", "energy_above_hull_meV_per_atom": 0, "magnetic_order": "none"}, "notes_on_the_results": {"notes": ["The zone's boundary is listed only where a wave doubles the cell. The softest mode there has 48% of its kinetic energy on Se and 43% on Sb. Sb moves furthest.", "The spectrum has no gap wider than 6 cm⁻¹."]}, "run_times": {"this_property": ["r²SCAN single point (8 atoms, 432 k-points): 18 s on 4 vCPUs (AMD EPYC).", "r²SCAN single point, 14 runs: from 21 s (8 atoms, 432 k-points) to 51 s (16 atoms, 6×6×6 k-mesh) on 16 vCPUs (AMD EPYC), summing to 8.5 min.", "phonopy, phonon spectrum and thermal properties from given force constants (8 atoms): 3 s on 4 vCPUs (AMD EPYC).", "phonopy, phonon density of states from given force constants (8 atoms): 2 s on 4 vCPUs (AMD EPYC).", "phonopy, phonon dispersion from given force constants (8 atoms): 3 s on 4 vCPUs (AMD EPYC).", "Together these used 2.3 vCPU-hours."]}}